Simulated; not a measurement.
{"formula": "Ta4Rh5Ir4", "space_group": "I4/m", "property": "orbital make-up of the electronic states", "method": {"name": "r²SCAN, with Löwdin's projections of the states", "program": "our DFT code", "known_error": "In our tests on 61 crystals, our DFT code and VASP agreed within 0.05 eV on a centre and 1 point on a share nine times in ten, but another choice of orbitals often changes a share by 10 to 60% of itself, and typically moves a centre by 0.1 eV, or by 0.3 for an early metal's d and 0.7 for a metal's p."}, "notes": ["Our DFT code projects the states on free atoms' orbitals, made orthogonal by Löwdin's method, and our own script averages over energy, so counts and shares are approximate.", "A shell's centre is the mean energy of the middle 80% of its filled states, over all its element's atoms, and its marks are the means around their 10% and 90% points. Its count includes its share of the bonds, so a formally empty shell has one too.", "Energies are from the Fermi level, and states are counted down to −12 eV, or −17 for Ta 5d. A shell may have gaps between its marks, so its centre is a mean and needn't be a level. Weight in a distant band can pull a mark far out, and the centre too.", "Densities of states are of both spins, and are converged to about 5%, except beside narrow peaks and in dips. Those at the Fermi level are averaged over about 0.1 eV, so beside a steep edge they take in its tail.", "The rest of the states lies in shells that aren't named, such as most elements' outer s, or in no orbital, as between the atoms. Most metals' empty p shells aren't projected on, so their neighbours' counts and shares take in part of that weight.", "These states are calculated without spin–orbit coupling, which would split Ir 5d and Ta 5d."], "structure": {"cell": {"a": 9.973, "c": 3.932}, "sites": [["Ta", "8h", 0.1348, 0.2295, 0], ["Rh", "2a", 0, 0, 0], ["Rh", "8h", 0.3101, 0.4555, 0], ["Ir", "8h", 0.0898, 0.6181, 0]], "relaxed_in": "r²SCAN", "starting_structure": "a calculated one from the Alexandria database"}, "values": {"filled_shells": {"Ta 5d": {"electrons_per_atom": 3.8, "centre_eV": -3.53, "lower_mark_eV": -5.9, "upper_mark_eV": -1.0}, "Rh 4d": {"electrons_per_atom": 8.2, "centre_eV": -3.29, "lower_mark_eV": -5.6, "upper_mark_eV": -1.2}, "Ir 5d": {"electrons_per_atom": 7.9, "centre_eV": -3.35, "lower_mark_eV": -5.7, "upper_mark_eV": -1.0}}, "states_at_the_fermi_level_per_eV_per_atom": 0.65, "mean_states_per_eV_per_atom_in_ranges_from_the_fermi_level": {"−1.5 to 0 eV": 0.8, "−0.3 to 0 eV": 0.57, "0 to 0.3 eV": 0.62, "0 to 1.5 eV": 0.7}, "shares_at_the_fermi_level_percent": {"Rh 4d": 34, "Ir 5d": 33, "Ta 5d": 21, "the rest": 12}, "states_at_the_fermi_level_per_eV_per_atom_of_its_element": {"Ta 5d": 0.44, "Rh 4d": 0.58, "Ir 5d": 0.71}}, "ground_state": {"method": "r²SCAN", "program": "our DFT code", "energy_above_hull_meV_per_atom": 93, "magnetic_order": "none"}, "notes_on_the_results": {"notes": ["Within 1.5 eV of the Fermi level the density of states, per eV and atom and averaged over about 0.1 eV, is highest (1.20) at −1.45 eV. Within 1.5 eV of the Fermi level it is lowest (0.41) at +0.40 eV."]}, "run_times": {"this_property": ["Our DFT code, r²SCAN single point with density of states (13 atoms, 10×10×10 k-mesh, 18×18×18 k-mesh for the density of states): 2.4 min on 16 vCPUs (Intel Xeon)."]}}